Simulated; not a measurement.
{"formula": "Sr5AuZn2", "space_group": "I4/mcm", "property": "orbital make-up of the electronic states", "method": {"name": "r²SCAN, with Löwdin's projections of the states", "program": "our DFT code", "known_error": "In our tests on 61 crystals, our DFT code and VASP agreed within 0.05 eV on a centre and 1 point on a share nine times in ten, but another choice of orbitals often changes a share by 10 to 60% of itself, and typically moves a centre by 0.1 eV, or by 0.3 for an early metal's d and 0.7 for a metal's p."}, "notes": ["Our DFT code projects the states on free atoms' orbitals, made orthogonal by Löwdin's method, and our own script averages over energy, so counts and shares are approximate.", "A shell's centre is the mean energy of the middle 80% of its filled states, over all its element's atoms, and its marks are the means around their 10% and 90% points. Its count includes its share of the bonds, so a formally empty shell has one too.", "In our tests against measurement (in arXiv:1505.05245 and arXiv:2007.11150), r²SCAN put the d states of Zn and Cd 1.6 to 3.2 eV too high.", "Energies are from the Fermi level, and states are counted down to −12 eV, or −17 for Zn 3d. A shell may have gaps between its marks, so its centre is a mean and needn't be a level. Weight in a distant band can pull a mark far out, and the centre too.", "Densities of states are of both spins, and are converged to about 5%, except beside narrow peaks and in dips. Those at the Fermi level are averaged over about 0.1 eV, so beside a steep edge they take in its tail.", "The rest of the states lies in shells that aren't named, such as most elements' outer s, or in no orbital, as between the atoms. Most metals' empty p shells aren't projected on, so their neighbours' counts and shares take in part of that weight.", "The empty d shell of Sr is projected on for the shares, and not for the counts.", "The d shell of Sr is wide enough to take in part of the neighbours' states, so its weight at the Fermi level can be too high.", "These states are calculated without spin–orbit coupling, which would split Au 5d."], "values": {"filled_shells": {"Au 5d": {"electrons_per_atom": 9.9, "centre_eV": -4.45, "lower_mark_eV": -4.5, "upper_mark_eV": -4.3}, "Zn 3d": {"electrons_per_atom": 10.0, "centre_eV": -7.31, "lower_mark_eV": -7.7, "upper_mark_eV": -7.1}}, "states_at_the_fermi_level_per_eV_per_atom": 0.78, "mean_states_per_eV_per_atom_in_ranges_from_the_fermi_level": {"−1.5 to 0 eV": 0.58, "−0.3 to 0 eV": 0.74, "0 to 0.3 eV": 0.81, "0 to 1.5 eV": 0.96}, "shares_at_the_fermi_level_percent": {"Sr 4d": 67, "Au 5d": 1, "the rest": 32}, "states_at_the_fermi_level_per_eV_per_atom_of_its_element": {"Sr 4d": 0.84, "Au 5d": 0.038, "Zn 3d": 0.006}}, "structure": {"cell": {"a": 7.955, "c": 17.478}, "sites": [["Sr", "4c", 0, 0, 0], ["Sr", "16l", 0.1791, 0.6791, 0.1501], ["Au", "4a", 0, 0, 0.25], ["Zn", "8h", 0.3919, 0.8919, 0]], "relaxed_in": "r²SCAN", "starting_structure": "a calculated one from the Alexandria database"}, "ground_state": {"method": "r²SCAN", "program": "our DFT code", "energy_above_hull_meV_per_atom": 28, "magnetic_order": "none"}, "notes_on_the_results": {"notes": ["Within 1.5 eV of the Fermi level the density of states, per eV and atom and averaged over about 0.1 eV, is highest (1.52) at +1.40 eV. Within 1.5 eV of the Fermi level it is lowest (0.32) at the lower end of that range."]}, "run_times": {"this_property": ["Our DFT code, r²SCAN single point with density of states, 2 runs (16 atoms, 5×5×5 k-mesh, 9×9×9 k-mesh for the density of states): 41 to 42 s each on 16 vCPUs (AMD EPYC).", "Of these, the runs added for the analysis of the shells (methods run: r²SCAN) used 11 vCPU-minutes.", "Of these, the runs added for the analysis of the Fermi level (methods run: r²SCAN) used 11 vCPU-minutes.", "A calculation may also rest on runs that weren't added for it."]}}